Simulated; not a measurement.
{"formula": "Cu4Te3S", "space_group": "Pmn2_1", "property": "relaxed structure and formation energy", "method": {"name": "r²SCAN", "program": "dft", "known_error": "On compounds other than oxides and halides in our tests, it missed measured formation enthalpies by 0.06 eV per atom and volumes by 1.6% on average. Its competing phases and elements may have used any of our builds. Put on one zero, their energies agreed within 0.13 meV per atom in nine of ten, but about one magnetic run in fifty ended in another state."}, "notes": ["A learned potential took the relaxation's first steps, and DFT finished it. No distortion of lower symmetry was looked for, except any that an order of spins or orbitals brings, so the crystal may be unstable against one.", "The values with spin–orbit coupling rest on a further run, with no atom moved. All the others leave it out.", "The hull is built from a list of measured and predicted phases of these elements, in the same method. Most of those were relaxed by a learned potential and then loosely by DFT, which in a few left the potential's cell as it was.", "In our tests the cohesive energies of 22 transition metals missed by 0.4 eV per atom on average, and a compound carries its elements' errors in proportion.", "The states at the Fermi level are averaged over about 0.1 eV.", "A label such as Cu1 counts that element's sites, in the structure's order.", "The formation energy is relative to fcc Cu, trigonal Te and orthorhombic S₈.", "Our list of phases has no other structure of this formula, so none was compared."], "structure": {"cell": {"a": 7.835, "b": 6.733, "c": 6.873}, "sites": [["Cu", "2a", 0, 0.1273, 0], ["Cu", "2a", 0, 0.8304, 0.4567], ["Cu", "4b", 0.2277, 0.6839, 0.9994], ["Te", "2a", 0, 0.1628, 0.6325], ["Te", "4b", 0.2498, 0.6686, 0.6325], ["S", "2a", 0, 0.8262, 0.1336]], "relaxed_in": "r²SCAN", "before_relaxation": {"source": "a calculated one from the Alexandria database", "space_group": "Pmn2_1", "cell": {"a": 7.889, "b": 6.796, "c": 6.933}, "sites": [["Cu", "2a", 0, 0.1258, 0], ["Cu", "2a", 0, 0.8326, 0.4552], ["Cu", "4b", 0.2273, 0.6828, 0.9984], ["Te", "2a", 0, 0.1631, 0.6331], ["Te", "4b", 0.2496, 0.6688, 0.6322], ["S", "2a", 0, 0.8255, 0.1337]]}}, "values": {"formation_energy_eV_per_atom": -0.101, "energy_above_hull_meV_per_atom": 41, "cohesive_energy_eV_per_atom": 3.27, "band_gap_eV": 0.0, "states_at_fermi_level_per_eV_per_atom": 0.69, "unenhanced_sommerfeld_coefficient_mJ_per_K2_per_mol_of_atoms": 1.63, "density_g_per_cm3": 6.13, "volume_Å3_per_atom": 22.66, "magnetic_order": "none", "formation_energy_with_spin_orbit_eV_per_atom": -0.1, "band_gap_with_spin_orbit_eV": 0.0, "states_at_fermi_level_with_spin_orbit_per_eV_per_atom": 0.69, "dimensions_of_bonding": 3, "is_polar": true, "nearest_neighbours_Å": {"Cu–S": 2.22, "Cu–Te": 2.53}, "neighbours": {"Cu1": "1 S at 2.23 Å and 3 Te (1 at 2.54 and 2 at 2.56 Å) [CuSTe₃ tetrahedron, angles 100 to 120°]", "Cu2": "1 S at 2.22 Å and 3 Te (1 at 2.54 and 2 at 2.55 Å) [CuSTe₃ tetrahedron, angles 99 to 119°]", "Cu3": "1 S at 2.23 Å and 3 Te (1 at 2.53, 1 at 2.54 and 1 at 2.55 Å) [CuSTe₃ tetrahedron, angles 101 to 119°]", "Te1": "4 Cu at 2.54 Å", "Te2": "4 Cu (1 at 2.53, 2 at 2.55 and 1 at 2.56 Å)", "S": "4 Cu (1 at 2.22 and 3 at 2.23 Å)"}, "shortest_distances_of_other_pairs_Å": {"Cu–Cu": 3.48}, "lowest_mixture_of_other_formulas": [{"formula": "CuTe", "space_group": "C2/m", "share_of_atoms": 0.5, "formation_energy_eV_per_atom": -0.091, "structure_is_from": "our own calculations"}, {"formula": "Cu2TeS", "space_group": "P-4m2", "share_of_atoms": 0.5, "formation_energy_eV_per_atom": -0.191, "structure_is_from": "Alexandria"}], "energy_above_that_mixture_meV_per_atom": 41}, "notes_on_the_results": {"notes": ["Through its 3 Te and 1 S, each Cu shares corners with 12 Cu (Cu–S/Te–Cu 101 to 115°).", "The CuTe in the mixture lies 12 meV per atom below a measured form, which is in space group Pmmn (COD 1526237).", "The relaxed crystal is itself among the listed phases, one from Alexandria.", "No lower state came from starting with parallel or opposed spins."]}, "run_times": {"relaxation_and_ground_state": ["The learned potential PET-MAD, first guess at the structure, which DFT may not use (16 atoms): 14 s on 4 vCPUs (AMD EPYC).", "r²SCAN single point, 10 runs (16 atoms): from 40 s to 2.7 min (both of those: 96 k-points, spin-polarised, light settings) on 4 vCPUs, summing to 12 min.", "r²SCAN single point, 2 runs (16 atoms, 96 k-points, spin-polarised, light settings): 11 to 16 s each on 16 vCPUs.", "r²SCAN single point (16 atoms, 96 k-points, spin-polarised, light settings): 4 s on one H100 GPU.", "r²SCAN relaxation (16 atoms, 120 k-points, 6 steps): 83 s on 4 vCPUs (Intel Xeon 6975P-C).", "r²SCAN single point with band energies (16 atoms, 128 k-points, bands at 138 k-points): 77 s on 16 vCPUs (Intel Xeon).", "r²SCAN single point with density of states (16 atoms, 54 k-points, 432-point k-mesh for the density of states): 26 s on 16 vCPUs (AMD EPYC).", "r²SCAN+SOC single point with density of states (16 atoms, 54 k-points, 432-point k-mesh for the density of states): 86 s on 16 vCPUs (AMD EPYC).", "Together these used 1.8 vCPU-hours and 4 s of an H100."]}}